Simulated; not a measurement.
{"reaction": "[Ni(H₂O)₆]²⁺ + C₃H₃NS ⇌ [Ni(C₃H₃NS)(H₂O)₅]²⁺ + H₂O", "what": "Binding of C₃H₃NS, to give Ni(II) with 1 × thiazole, at a net charge of +2", "ligand": {"name": "thiazole", "as_a_neutral_molecule": "C₃H₃NS", "SMILES_without_its_movable_protons,_and_with_its_donors_numbered": "c1c[n:1]cs1"}, "about": "An equilibrium in water at 25 °C and infinite dilution, of the sort that decides what wet etches, cleans and polishes dissolve and keep in solution. A complex here has one central atom, and is given in its lowest form found, with whatever number of bound waters that has. Ions and ligands are crossed to fill series, so many of these species would really precipitate, polymerise or react further, or form too slowly to be seen, and none of that is considered.", "series": ["Binding of C₃H₃NS, to give M(II) with 1 × thiazole, at a net charge of +2", "Binding of L, with a charge of 0, to give Ni(II) with 1 × L, at a net charge of +2", "Binding of C₃H₃NS, to give Ni(II) with n × thiazole, at a net charge of +2"], "method": {"solvent": "There are two models of the water, both inside a continuum. The fuller one gives each solute 12 explicit outer waters, beyond any that are bound to its centre. The other has no outer waters. The continuum has no hydrogen bonds, and hydrates small or highly charged ions too weakly, so without outer waters a reaction that neutralises charge is often too favourable by many powers of ten.", "structures": "The learned potential OrbMol-v2, with a cheap continuum and corrections from DFT, searched the number of bound waters, the donors, the protons' places, the shape and the conformation. The lowest forms were then relaxed in B3LYP-D4 by PySCF, in C-PCM water with SMD's radii, with def2-SVP on H to F, def2-TZVP on heavier atoms (less the main groups' f functions), and diffuse functions on N, chalcogens and halogens. They were ranked by their free energy in ωB97M-V, the main method, less 8 kJ/mol for each bound water, which is our estimate of its gain from outer waters. The lowest was given outer waters, as were any close second and any likely form with one or two more bound waters, which may last only among outer ones. The lowest of those was then taken, by that method and the potential's vibrations, or by DFT's own where those were in doubt. It's used in every method. The model with no outer waters uses the form from which that cluster was begun, which needn't be its own lowest. Except under its clusters, a species is described below as it is with no outer waters.", "outer_waters": "The learned potential searched about 250 arrangements of the outer waters on that form, and B3LYP-D4 relaxed the whole of the likeliest cluster in which the solute keeps its protons and ligands. Its vibrations are from one-sided differences of DFT's forces, less the potential's estimate of their anharmonic error. A solute X has the chemical potential of X(H₂O)₁₂, less that of (H₂O)₁₂ at a twelfth of the liquid's concentration. One minimum so stands for the liquid's many arrangements. Bound waters may come off as it relaxes, which leaves more than 12 outer ones, and those further ones are subtracted at water's own chemical potential. The solute's conformation isn't searched again among the waters, so it may keep an inner hydrogen bond that they would really open. A free ligand, or an ion with only water's ligands, usually has the mean of two or three independent searches. Any CCSD(T) value with outer waters is ωB97M-V's, plus what CCSD(T) changes in the reaction without them, in which each proton is for this counted as H₃O⁺ less H₂O. There is none if a species has another form among the waters.", "free_energies": "All methods share the terms for nuclear motion: a rigid rotor with B3LYP-D4's unscaled harmonic vibrations, from differences of its forces, with Grimme's free-rotor entropy for modes under about 100 cm⁻¹. Small imaginary wavenumbers, which waters' nearly free turns often give, count as real. The terms include the spin's multiplicity and the symmetry number, which for a complex and its clusters is that of its donors on the nearest ideal polyhedron, halved if it's chiral and its ligand isn't. A linear complex has the whole molecule's, if that is larger. Other forms, conformers and orbital degeneracy aren't counted. Solutes are at 1 mol/L, and water is the pure liquid.", "energies": "Final energies are single points by PySCF, in the def2-TZVPD basis with density fitting, in SMD's continuum of water at 25 °C, with SMD18's radii for Br and I and at least 2 Å for each metal. Elements past Kr have def2's scalar-relativistic core potentials, and there is no other relativity, no spin–orbit coupling and no counterpoise correction. The second continuum is C-PCM, with 1.2 times the van der Waals radii (1.32 Å for H, and at least 2.4 Å for metals) and no surface tensions. The values in a vacuum are on the same structures. There most ions with two or more negative charges don't bind their last electrons, which only the basis holds in. Open shells are unrestricted. Several fillings of the centre's open shell were tried where its levels lie close. ", "water": "With outer waters, a water molecule's chemical potential is the step from (H₂O)₁₂ to (H₂O)₁₃, by the means of about 16 searches of each. Without them, it's that of one molecule in the continuum, at 55.34 mol/L.", "properties": "Charges, spins and Wiberg's bond orders are of ωB97M-V's orbitals in SMD, in intrinsic atomic orbitals that are built on the free atoms' Hartree–Fock orbitals. The frontier levels are that calculation's too, where the lowest empty one is often a diffuse state, and the dipole is about the centre of mass.", "tests": "Of 464 species that were searched again with twice the starts, 13 came out over 14 kJ/mol lower with outer waters, which is 2.5 powers of ten in a constant, and 13 as much higher. The largest fall was 25 kJ/mol. Of 925 searches of outer waters on ions that had several, 1 ended over 25 kJ/mol above their middle one, or the lower of two. Such a stray is left out, but wouldn't be noticed in a complex with a ligand, which nearly always has only one. In 189 reactions with no outer waters, ωB97M-V/def2-QZVPPD was 2.9 kJ/mol from the main method on average (4.2% of their free energies' mean size). In 189 reactions with no outer waters, ωB97M-V by Psi4 was 0.9 kJ/mol from the main method on average (1.3% of their free energies' mean size).", "runs": "The runs below include those on rival forms, whose warnings needn't apply to the forms that are used."}, "results": [{"model": "with 12 outer waters", "equation": "[Ni(H₂O)₆]²⁺ + C₃H₃NS ⇌ [Ni(C₃H₃NS)(H₂O)₅]²⁺ + H₂O", "known_error": "Against 553 binding constants that were measured, or follow from measured constants, ωB97M-V's values with 12 outer waters were 2.5 powers of ten off on average (50% of their mean size), with a mean error of +1.8. The other methods' average misses were: PBE0-D3(BJ) 3.3, r²SCAN-D4 2.9, CCSD(T) 2.5 (on 131). Between like-charged cases that differ only in the ion or the ligand, the 2741 changes were off by 67% of their measured mean size, and 92% of the 1754 of a power of ten or more had the right sign. Within one oxidation state, the 2708 changes were off by 67% of their measured mean size, and 92% of the 1736 of a power of ten or more had the right sign. The check of ωB97M-V, whose marks were 2 powers of ten, 50% and 85%, was missed. For the 270 with a ligand that we class, like this one, as binding by one donor, the mean error was +0.3, with a standard deviation of 1.9. For the 78 with this case's charges, the mean error was +2.4, with a standard deviation of 1.8. For the 43 with this ion, the mean error was +3.4, with a standard deviation of 2.5. Too few have this ligand to give an error for those.", "scatter": "Independent searches of one solute's outer waters scatter by about 6 kJ/mol, which here is a standard deviation of about 1.3 in the value.", "log₁₀ K of binding": {"ωB97M-V": 5.8, "PBE0-D3(BJ)": 6.0, "r²SCAN-D4": 5.4}, "agreement": "The 3 methods agree in sign, and span 0.6, or 10% of ωB97M-V's value. They share the structures and the model of the water, whose errors aren't in that spread."}, {"model": "with no outer waters", "equation": "[Ni(H₂O)₆]²⁺ + C₃H₃NS ⇌ [Ni(C₃H₃NS)(H₂O)₅]²⁺ + H₂O", "known_error": "Against 553 binding constants that were measured, or follow from measured constants, ωB97M-V's values with no outer waters were 9.3 powers of ten off on average (185% of their mean size), with a mean error of +9.3. The other methods' average misses were: PBE0-D3(BJ) 10.0, r²SCAN-D4 10.1, LC-ωPBE-D3(BJ) 10.4, CCSD(T) 9.1 (on 188). Between like-charged cases that differ only in the ion or the ligand, the 2741 changes were off by 121% of their measured mean size, and 93% of the 1754 of a power of ten or more had the right sign. Within one oxidation state, the 2708 changes were off by 120% of their measured mean size, and 93% of the 1736 of a power of ten or more had the right sign. The check of ωB97M-V, whose marks were 2 powers of ten, 50% and 85%, was missed. For the 270 with a ligand that we class, like this one, as binding by one donor, the mean error was +6.9, with a standard deviation of 5.1. For the 78 with this case's charges, the mean error was +4.3, with a standard deviation of 3.5. For the 43 with this ion, the mean error was +9.3, with a standard deviation of 5.4. Too few have this ligand to give an error for those.", "log₁₀ K of binding": {"ωB97M-V": 2.6, "PBE0-D3(BJ)": 3.0, "r²SCAN-D4": 2.6, "LC-ωPBE-D3(BJ)": 4.1}, "agreement": "The 4 methods agree in sign, and span 1.5, or 58% of ωB97M-V's value. They share the structures and the model of the water, whose errors aren't in that spread.", "in_another_continuum": {"ωB97M-V in C-PCM": 3.5}}], "free_energy's_parts_kJ_per_mol": {"ωB97M-V energy in a vacuum": -97.9, "ωB97M-V SMD solvation": 69.1, "B3LYP-D4 nuclear motion, with spin and symmetry": 14.2, "total with no outer waters": -14.7, "ωB97M-V change to the model with outer waters": -18.5, "total with 12 outer waters": -33.2}, "species": [{"species": "[Ni(H₂O)₆]²⁺", "spin": "triplet", "spins_tried": ["triplet"], "ωB97M-V_⟨S²⟩": 2.003, "coordination_number": 6, "shape": "octahedral", "bonds_to_the_centre": [{"donor": "H₂O", "B3LYP-D4_lengths_Å": [2.083, 2.084, 2.085, 2.086, 2.086, 2.088], "ωB97M-V_bond_orders": [0.17, 0.17, 0.17, 0.17, 0.17, 0.16]}], "ωB97M-V_charges_e": {"Ni": 1.42, "H₂O, on average": 0.1}, "ωB97M-V_spin_on_the_centre": 1.78, "most_positive_proton": {"on": "O", "ωB97M-V_charge_e": 0.436, "B3LYP-D4_bond_length_Å": 0.972}, "ωB97M-V_levels_eV": {"highest filled": -11.33, "lowest empty": 0.349}, "ωB97M-V_dipole_D": 3.65, "ωB97M-V_SMD_solvation_energy_kJ_per_mol": -916.6, "B3LYP-D4_zero_point_energy_kJ_per_mol": 390.5, "B3LYP-D4_symmetric_stretch_of_the_bonds_to_the_centre_cm⁻¹": 361, "symmetry_number": 24, "searched": {"relaxations by the learned potential": 264, "constitutions ranked by DFT": 7, "forms that DFT began to relax": 5}, "its_clusters_with_outer_waters": [{"hydrogen_bonds_given_to_the_outer_waters": 12, "hydrogen_bonds_taken_from_them": 6, "ωB97M-V_charge_on_them_e": 0.51, "B3LYP-D4_bonds_to_the_centre_Å": {"H₂O": [2.1, 2.103, 2.104, 2.112, 2.113, 2.114]}, "ωB97M-V_chemical_potential_less_that_with_no_outer_waters_kJ_per_mol": -19.2}, {"hydrogen_bonds_given_to_the_outer_waters": 12, "hydrogen_bonds_taken_from_them": 5, "ωB97M-V_charge_on_them_e": 0.55, "B3LYP-D4_bonds_to_the_centre_Å": {"H₂O": [2.098, 2.099, 2.101, 2.102, 2.119, 2.124]}, "ωB97M-V_chemical_potential_less_that_with_no_outer_waters_kJ_per_mol": -19.9}, {"hydrogen_bonds_given_to_the_outer_waters": 12, "hydrogen_bonds_taken_from_them": 5, "ωB97M-V_charge_on_them_e": 0.56, "B3LYP-D4_bonds_to_the_centre_Å": {"H₂O": [2.079, 2.094, 2.108, 2.108, 2.121, 2.14]}, "ωB97M-V_chemical_potential_less_that_with_no_outer_waters_kJ_per_mol": -19.3}]}, {"species": "C₃H₃NS", "spin": "singlet", "ωB97M-V_most_negative_donor's_charge_e": -0.42, "ωB97M-V_levels_eV": {"highest filled": -9.382, "lowest empty": 1.013}, "ωB97M-V_dipole_D": 2.37, "ωB97M-V_SMD_solvation_energy_kJ_per_mol": -18.1, "B3LYP-D4_zero_point_energy_kJ_per_mol": 144.3, "symmetry_number": 1, "searched": {"relaxations by the learned potential": 88, "constitutions ranked by DFT": 1, "forms that DFT began to relax": 1}, "its_clusters_with_outer_waters": [{"hydrogen_bonds_given_to_the_outer_waters": 0, "hydrogen_bonds_taken_from_them": 2, "ωB97M-V_charge_on_them_e": -0.11, "ωB97M-V_chemical_potential_less_that_with_no_outer_waters_kJ_per_mol": 28.2}, {"hydrogen_bonds_given_to_the_outer_waters": 0, "hydrogen_bonds_taken_from_them": 1, "ωB97M-V_charge_on_them_e": -0.1, "ωB97M-V_chemical_potential_less_that_with_no_outer_waters_kJ_per_mol": 24.1}, {"hydrogen_bonds_given_to_the_outer_waters": 0, "hydrogen_bonds_taken_from_them": 1, "ωB97M-V_charge_on_them_e": -0.09, "ωB97M-V_chemical_potential_less_that_with_no_outer_waters_kJ_per_mol": 25.8}]}, {"species": "[Ni(C₃H₃NS)(H₂O)₅]²⁺", "spin": "triplet", "spins_tried": ["triplet"], "ωB97M-V_⟨S²⟩": 2.003, "coordination_number": 6, "shape": "octahedral", "opposite_each_other": ["H₂O and H₂O", "H₂O and H₂O", "H₂O and ring N of C₃H₃NS"], "bonds_to_the_centre": [{"donor": "ring N of C₃H₃NS", "B3LYP-D4_lengths_Å": [2.059], "ωB97M-V_bond_orders": [0.23]}, {"donor": "H₂O", "B3LYP-D4_lengths_Å": [2.098, 2.099, 2.101, 2.101, 2.106], "ωB97M-V_bond_orders": [0.16, 0.16, 0.16, 0.16, 0.15]}], "ωB97M-V_charges_e": {"Ni": 1.4, "C₃H₃NS": 0.13, "H₂O, on average": 0.09}, "ωB97M-V_spin_on_the_centre": 1.77, "most_positive_proton": {"on": "O", "ωB97M-V_charge_e": 0.434, "B3LYP-D4_bond_length_Å": 0.971}, "ωB97M-V_levels_eV": {"highest filled": -9.854, "lowest empty": 0.407}, "ωB97M-V_dipole_D": 9.97, "ωB97M-V_SMD_solvation_energy_kJ_per_mol": -834.8, "B3LYP-D4_zero_point_energy_kJ_per_mol": 475.6, "symmetry_number": 4, "searched": {"relaxations by the learned potential": 132, "constitutions ranked by DFT": 4, "forms that DFT began to relax": 6}, "B3LYP-D4_harmonic_wavenumbers_cm⁻¹": "1 40 67 79 91 94 117 123 133 136 145 153 162 170 176 195 206 213 271 298 340 342 349 433 460 464 468 479 493 587 599 610 619 636 640 654 737 796 826 882 920 928 1073 1138 1260 1363 1442 1557 1576 1584 1585 1596 1597 3246 3252 3265 3746 3747 3748 3749 3750 3821 3821 3821 3822 3824", "B3LYP-D4_atoms_Å": "Ni 0.000 0.000 0.000; C -0.690 -4.055 -1.175; C -0.390 -2.730 -1.316; N -0.394 -2.017 -0.136; C -0.692 -2.777 0.896; S -0.986 -4.407 0.483; H -0.750 -4.824 -1.944; H -0.157 -2.223 -2.252; H -0.750 -2.416 1.923; O 1.892 -0.230 -0.884; O 0.375 2.066 0.163; O 0.871 -0.236 1.897; O -1.868 0.376 0.879; O -0.873 0.440 -1.858; H -2.153 -0.264 1.552; H 1.994 -0.963 -1.513; H 1.253 2.294 0.510; H 1.829 -0.390 1.853; H -0.339 0.148 -2.615; H 0.764 0.537 2.476; H -1.743 0.028 -1.987; H 0.301 2.538 -0.683; H 2.191 0.561 -1.363; H -1.910 1.243 1.314", "its_clusters_with_outer_waters": [{"hydrogen_bonds_given_to_the_outer_waters": 10, "hydrogen_bonds_taken_from_them": 4, "ωB97M-V_charge_on_them_e": 0.5, "B3LYP-D4_bonds_to_the_centre_Å": {"ring N of C₃H₃NS": [2.077], "H₂O": [2.083, 2.106, 2.12, 2.13, 2.14]}, "ωB97M-V_chemical_potential_less_that_with_no_outer_waters_kJ_per_mol": -21.0}], "the_first_cluster's_B3LYP-D4_atoms_Å": "Ni 0.000 0.000 0.000; C -1.881 -3.805 -0.704; C -1.756 -2.444 -0.671; N -0.548 -1.995 -0.187; C 0.248 -2.986 0.146; S -0.437 -4.530 -0.113; H -2.727 -4.402 -1.037; H -2.510 -1.726 -0.986; H 1.253 -2.853 0.545; O 1.806 -0.424 -0.997; O 0.504 2.053 0.260; O 0.816 -0.403 1.874; O -1.912 0.404 0.822; O -0.777 0.453 -1.941; H -2.151 -0.298 1.485; H 2.480 -0.944 -0.483; H 1.457 2.198 0.505; H 1.754 -0.121 2.026; H -0.487 -0.258 -2.563; H 0.301 -0.054 2.637; H -1.767 0.478 -1.944; H 0.405 2.529 -0.594; H 2.277 0.366 -1.358; H -1.883 1.242 1.340; O 0.570 -1.552 -3.214; H 1.188 -1.299 -2.491; H 1.033 -1.325 -4.035; O 3.408 0.296 2.189; H 3.785 0.471 3.082; H 3.443 1.143 1.680; O -1.265 2.667 2.240; H -1.687 3.539 2.240; H -0.554 2.690 1.556; O 0.446 2.824 -2.387; H -0.103 2.005 -2.451; H 0.004 3.505 -2.916; O 4.416 0.693 4.727; H 4.042 1.472 5.168; H 5.375 0.843 4.741; O 3.145 2.485 0.629; H 3.414 3.409 0.846; H 3.312 2.353 -0.331; O -3.427 0.742 -1.441; H -3.091 0.583 -0.528; H -4.032 0.007 -1.624; O 2.967 1.834 -2.033; H 2.148 2.295 -2.336; H 3.556 1.783 -2.800; O 3.833 5.040 1.367; H 3.249 5.720 0.994; H 4.724 5.310 1.092; O 3.613 -1.777 0.474; H 4.488 -1.839 0.062; H 3.697 -1.072 1.164; O -0.734 0.573 3.932; H -0.956 1.440 3.521; H -0.354 0.767 4.802; O -2.378 -1.359 2.811; H -1.815 -0.802 3.394; H -1.858 -2.162 2.653"}], "run_times": ["a search by a learned potential (OrbMol-v2, with a cheap continuum), with single points by B3LYP-D4 in C-PCM water in PySCF, 3 runs (3 to 19 atoms): 18 to 114 s each on 8 vCPUs (AMD EPYC, Intel Xeon).", "relaxation of the likeliest forms by B3LYP-D4 in C-PCM water, in PySCF (19 atoms): 481 s on 8 vCPUs (AMD EPYC).", "a search by a learned potential (OrbMol-v2, with a cheap continuum), with single points and forces by B3LYP-D4 in C-PCM water in PySCF, 2 runs (19 to 24 atoms): 189 to 513 s each on 8 vCPUs (AMD EPYC).", "relaxation of the likeliest forms by B3LYP-D4 in C-PCM water, in PySCF, 2 runs (3 to 8 atoms): 17 to 32 s each on 4 vCPUs (AMD EPYC).", "vibrations by B3LYP-D4 in C-PCM water, in PySCF, 2 runs (3 to 8 atoms): 5 to 63 s each on 4 vCPUs (AMD EPYC).", "def2-TZVPD single points in PySCF, in four functionals in SMD water, and in ωB97M-V also in C-PCM and a vacuum, 10 runs (3 to 24 atoms): 11 to 1,528 s each on 4 vCPUs (AMD EPYC).", "vibrations by B3LYP-D4 in C-PCM water, in PySCF, 2 runs (19 to 24 atoms): 258 to 1,118 s each on 16 vCPUs (AMD EPYC).", "a search of outer waters by a learned potential (OrbMol-v2, with a cheap continuum), 7 runs (44 to 60 atoms): 633 to 1,327 s each on 32 vCPUs (AMD EPYC, Intel Xeon).", "relaxation with outer waters by B3LYP-D4 in C-PCM water, in PySCF, 6 runs (44 to 55 atoms): 429 to 1,260 s each on 16 vCPUs (AMD EPYC, Intel Xeon).", "vibrations with outer waters by B3LYP-D4 in C-PCM water, in PySCF, 17 runs (44 to 60 atoms): 1,244 to 2,911 s each on 32 vCPUs (AMD EPYC, Intel Xeon).", "def2-TZVPD single points in PySCF, in three functionals in SMD water, 6 runs (44 to 55 atoms): 458 to 1,486 s each on 16 vCPUs (AMD EPYC, Intel Xeon).", "relaxation of the likeliest forms by B3LYP-D4 in C-PCM water, in PySCF (24 atoms): 1,096 s on 16 vCPUs (AMD EPYC).", "relaxation with outer waters by B3LYP-D4 in C-PCM water, in PySCF (60 atoms): 1,391 s on 32 vCPUs (AMD EPYC).", "def2-TZVPD single points in PySCF, in three functionals in SMD water (60 atoms): 1,164 s on 32 vCPUs (AMD EPYC)."]}